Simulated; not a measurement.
{"formula": "Na2ZnS2", "space_group": "Ibam", "property": "Seebeck coefficient against doping and temperature", "of": {"carriers": "holes"}, "method": {"name": "Boltzmann equation at a constant relaxation time, on r²SCAN's bands with spin–orbit coupling", "program": "The DFT code and BoltzTraP2 26.3.1", "known_error": "In our only tests with gaps over 1 eV in r²SCAN, on three oxides and TiCoSb, whose gaps reach 2.2 eV, it fell short of all 14 measured coefficients, typically by a third."}, "notes": ["BoltzTraP2 interpolated the bands from 110 k-points that symmetry leaves distinct, and misses further points near the edges by about 1 meV.", "Each mass is that of one parabolic band with as many holes and the same conductivity or Seebeck coefficient.", "The values without an axis are for grains of all orientations side by side.", "While one sign of carrier conducts, the coefficient depends on how the relaxation time changes with energy, and not on its length. The second set of values has scattering in proportion to the density of states, which in doped crystals missed measurements by more, nearly always falling short, and sometimes had the wrong sign.", "Doping only moves the Fermi level in the static crystal's bands, which is crude at 10²¹ per cm³. Phonon drag and polarons are left out, and whether the crystal can be so doped or so heated isn't calculated.", "The remaining notes are on the crystal's structure and ground state.", "The gap in r²SCAN is typically 20 to 30% too narrow, by our tests."], "caution": "Some of these results are doubtful; see the notes after them.", "values": {"net_doping_per_cm3": [1e+18, 1e+19, 1e+20, 1e+21], "seebeck_coefficient_microvolt_per_K": {"300 K": [625, 428, 242, 95], "600 K": [736, 538, 342, 163], "900 K": [790, 592, 395, 204]}, "seebeck_coefficient_with_scattering_by_density_of_states_microvolt_per_K": {"300 K": [517, 323, 154, 36], "600 K": [644, 446, 253, 85], "900 K": [711, 513, 316, 132]}, "seebeck_coefficient_by_axis_microvolt_per_K": {"a": {"300 K": [638, 441, 254, 111], "600 K": [755, 557, 361, 181], "900 K": [807, 609, 411, 219]}, "b": {"300 K": [611, 415, 234, 96], "600 K": [734, 536, 341, 164], "900 K": [789, 591, 393, 203]}, "c": {"300 K": [630, 433, 242, 83], "600 K": [723, 525, 328, 146], "900 K": [777, 579, 381, 191]}}, "conductivity_over_relaxation_time_1e18_per_ohm_m_s": {"300 K": [0.016, 0.16, 1.6, 14], "600 K": [0.013, 0.13, 1.2, 11], "900 K": [0.0095, 0.095, 0.94, 8.5]}, "conductivity_over_relaxation_time_by_axis_1e18_per_ohm_m_s": {"a": {"300 K": [0.012, 0.12, 1.2, 12], "600 K": [0.011, 0.11, 1.1, 10], "900 K": [0.009, 0.09, 0.89, 8.4]}, "b": {"300 K": [0.017, 0.17, 1.6, 13], "600 K": [0.013, 0.13, 1.3, 11], "900 K": [0.0096, 0.096, 0.95, 8.6]}, "c": {"300 K": [0.019, 0.19, 1.8, 15], "600 K": [0.014, 0.14, 1.4, 11], "900 K": [0.0099, 0.099, 0.98, 8.5]}}, "fermi_level_below_the_valence_band_top_eV": {"300 K": [-0.11, -0.05, 0.01, 0.12], "600 K": [-0.3, -0.18, -0.06, 0.08], "900 K": [-0.52, -0.35, -0.17, 0.03]}, "conductivity_mass_in_electron_masses": {"300 K": [1.8, 1.8, 1.8, 2.1], "600 K": [2.2, 2.2, 2.3, 2.6], "900 K": [3.0, 3.0, 3.0, 3.3]}, "seebeck_mass_in_electron_masses": {"300 K": [2.8, 2.8, 3.0, 3.4], "600 K": [3.3, 3.3, 3.3, 3.4], "900 K": [3.3, 3.3, 3.3, 3.3]}, "highest_power_factor_over_relaxation_time_1e10_W_per_m_K2_s": {"300 K": 13, "600 K": 29, "900 K": 35}, "doping_at_that_power_factor_per_cm3": {"300 K": 6e+20, "600 K": 1e+21, "900 K": 1e+21}, "seebeck_coefficient_at_that_power_factor_microvolt_per_K": {"300 K": 125, "600 K": 163, "900 K": 204}, "gap_of_these_bands_eV": 3.09}, "structure": {"cell": {"a": 6.377, "b": 11.155, "c": 5.863}, "sites": [["Na", "8j", 0.1532, 0.3578, 0], ["Zn", "4a", 0, 0, 0.25], ["S", "8j", 0.2136, 0.1116, 0]], "relaxed_in": "r²SCAN", "starting_structure": "a calculated one from the Materials Project"}, "ground_state": {"method": "r²SCAN", "program": "dft", "energy_above_hull_meV_per_atom": 10, "magnetic_order": "none"}, "notes_on_the_results": {"notes": ["The bands have a gap of 3.09 eV, against a gap of 3.10 eV without spin–orbit coupling.", "Within 0.3 eV of their top, the valence bands have maxima at Γ (one valley), at Γ (one valley, 0.04 eV lower), at Γ (one valley, 0.14 eV lower) and at a point near k = (0, 0, 0.5) (2 valleys, 0.19 eV lower). Here k is in the reciprocal axes of the conventional cell. Valleys with a barrier of under 15 meV between them count as one.", "The highest power factor is sought among the dopings of 10¹⁷ to 10²¹ per cm³ that give the coefficient the carriers' own sign, and leave the Fermi level within 0.5 eV of the gap. At 600 and 900 K it is still rising at one of those limits."]}, "run_times": {"this_property": ["r²SCAN+SOC single point with band energies, 3 runs (10 atoms, 48 k-points): from 9 s (bands at 29 k-points) to 16 s (bands at 65 k-points) on 16 vCPUs (AMD EPYC), summing to 35 s.", "BoltzTraP2, band interpolation and Boltzmann transport (10 atoms, 10 bands, 110 irreducible k-points): 6 s on 4 vCPUs (AMD EPYC).", "BoltzTraP2, band interpolation and search for valleys (10 atoms, 10 bands, 110 irreducible k-points): 3 s on 4 vCPUs (AMD EPYC).", "Together these used 9.9 vCPU-minutes."]}}